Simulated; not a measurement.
{"formula": "Tl3CdNp2O9", "space_group": "P-3m1", "property": "refractive index and optical absorption", "method": {"name": "r²SCAN by independent particles, moved to HSE06's gap, without excitons, local fields, phonons or spin–orbit coupling", "program": "dft", "known_error": "We have no test on magnets, and in our tests on 54 other crystals with direct gaps over 1.2 eV, it missed the refractive index measured below the gap by 3% on average."}, "notes": ["Spin–orbit coupling, which is left out, splits a partly filled f shell, and may change the gap and this spectrum markedly.", "The onsets share the error of HSE06's gap. We have no test on such magnets, and in our tests on four magnetic dioxides of actinides HSE06 missed the measured gap by 0.3 eV on average.", "The remaining notes are on the crystal's structure and ground state.", "A partly filled 5f shell has several states in r²SCAN, and a calculation can end in one that is up to 0.1 eV per atom above the lowest, with another gap and another ranking of the magnetic orders.", "The ground state's moments on neptunium are the spins alone, without the orbital moments that spin–orbit coupling brings. The real moments on neptunium, and their order, may be quite different, or they may vanish.", "r²SCAN puts the filled 5f levels of neptunium too high and the empty ones too low, so the real gap may be much wider than r²SCAN's, as it was by 1.5 to 2 eV in our tests of three dioxides.", "With spin–orbit coupling a gap in r²SCAN is usually too narrow, so it needn't be nearer the real one than the gap without.", "r²SCAN can choose the wrong magnetic order, or give one to a crystal that really has none."], "caution": "The crystal's structure or ground state is in some doubt; see the notes after the results.", "structure": {"cell": {"a": 6.058, "c": 7.442}, "sites": [["Tl", "1a", 0, 0, 0], ["Tl", "2d", "1/3", "2/3", 0.3498], ["Cd", "1b", 0, 0, 0.5], ["Np", "2d", "1/3", "2/3", 0.8351], ["O", "3e", 0.5, 0, 0], ["O", "6i", 0.1785, 0.8215, 0.6842]], "relaxed_in": "r²SCAN", "starting_structure": "a calculated one from the Alexandria database"}, "values": {"refractive_index_at_long_wavelengths": 2.47, "electronic_permittivity": 6.09, "refractive_index_at_589_nm": 2.65, "refractive_index_at_589_nm_by_polarisation": {"across c": 2.67, "along c": 2.61}, "birefringence_at_long_wavelengths": 0.022, "birefringence_at_589_nm": 0.053, "abbe_number": null, "onset_of_direct_absorption_at_1_per_μm_eV": 1.88, "onset_above_band_gap_eV": 0.16, "onset_of_direct_absorption_at_10_per_μm_eV": 3.4, "direct_absorption_at_589_nm_per_μm": 4.0, "efficiency_of_an_ideal_solar_cell_0.5_μm_thick_by_direct_absorption_percent": 22.9}, "ground_state": {"method": "r²SCAN", "program": "dft", "energy_above_hull_meV_per_atom": 71, "magnetic_order": "ferromagnetic", "kind_of_order_is_decided_in_this_method": false}, "notes_on_the_results": {"notes": ["Every transition is moved up by 1.25 eV, which makes the least direct gap 1.80 eV, as in HSE06. The band gap in HSE06 is 1.72 eV, and without a phonon or the flip of a spin nothing is absorbed between the two.", "The transition across r²SCAN's least direct gap, at L, is forbidden or nearly so: its Kane energy 2|p|²/m is under 0.01 eV. The first transition at that point whose mean Kane energy is 1 eV or more lies 2.80 eV higher.", "The polarisations' onsets lie close together: their spread, from where one reaches 1 per μm to where all do, is 0.01 eV.", "Up to 9 eV, the mean ε₂, smoothed by 0.1 eV, has peaks of 1.2 at 2.3 eV, 5.5 at 3.7 eV, 5.5 at 4.5 eV and 7.7 at 6.9 eV.", "Light of 589 nm lies above the direct gap, so the index there is the real part of a complex one, which we haven't tested and which can change fast with the wavelength. The mean index doesn't rise from 656 nm to 486, where it is 2.83 and 2.57, so it has no Abbe number.", "Sunlight (AM1.5G) offers 21.8 mA/cm² above the band gap of 1.72 eV, of which a film 500 nm thick on a mirror, with no reflection at its front, absorbs 17.6 by direct transitions. With only the radiative loss of a perfect absorber with that gap, a film's efficiency would be 22.9%. That is as uncertain as the absorption near the edge.", "The shift exceeds the gap that it corrects, so the strength of the absorption near the edge is uncertain. Where that absorption is strong, the index is uncertain too, even at long wavelengths. In a magnet one shift for all transitions is crude, and those within an ion's own shell, which colour many such crystals, are missing. Its magnetic order, with its orbitals, has less symmetry than the given structure, and so adds to any difference between polarisations. Domains, or warmth, would average that part out. With Tl and Np, spin–orbit coupling could lower the edge by anything from almost nothing to about 1.2 eV, and no value from this spectrum is corrected for that. If p, d or f levels of Tl and Np form a band edge, spin–orbit coupling mixes them, which can brighten a weak or forbidden transition, though not one that parity forbids. r²SCAN misplaces the f levels of Np, so the transitions from or to them are unreliable.", "The remaining notes are on the crystal's structure and ground state.", "The magnetic order is undecided, since the orders that were compared may have ended in different structures or states.", "In its magnetic order, a distortion shifts atoms by up to 0.06 Å, which is averaged out in the structure that is given."]}, "run_times": {"this_property": ["HSE06 single point with band energies, 2 runs (15 atoms, 36 k-points, bands at 3 k-points, spin-polarised): 94 s to 3.5 min each on 16 vCPUs (Intel Xeon).", "PBEsol+U single point, 2 runs (15 atoms, 18 k-points, spin-polarised): 15 to 18 s each on 4 vCPUs (Intel Xeon).", "PBEsol+U search for the lowest filling of the orbitals (15 atoms, 18 k-points, spin-polarised, light settings): 5.2 min on 4 vCPUs (Intel Xeon).", "r²SCAN single point with independent-particle optics, 2 runs (15 atoms, 144 k-points, spin-polarised): 2.6 min (1 k-point for the optics, 45 empty bands) and 23 min (74 empty bands, k·p interpolation between the k-points) on 4 vCPUs (Intel Xeon).", "Together these used 3.5 vCPU-hours."]}}